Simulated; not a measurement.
{"series": "H₂O splitting across the bonds of amorphous SiBCN with 8% H", "what_changes": "the bond", "about": "These values are gathered from the members' own records, and the series may have further members that aren't given here. A pair of members is compared in the methods that have both. The methods disagree on it if two put it in opposite orders, each by more than any stated margin, and it's otherwise too close to tell if one is within that margin. Signs are counted likewise. A percentage is null where the mean size is within the margin. Agreement between methods doesn't show that they're right.", "quantities": [{"quantity": "the lowest top over the free gas, in eV", "methods_and_checks": ["Plane-wave PAW DFT in VASP 6.6.1, at Γ, in periodic amorphous cells with no surface, which a learned potential quenched or annealed and DFT relaxed. The learned potential PET-MAD searched the bonds, and r²SCAN+rVV10 repeated a few. The other methods are single points at its structures. A molecule H–Y splits across a bond M–X, to give M–Y and X–H. It reacts, with no second one to help it, and energies have no zero-point term. A top is a path's highest saddle, and its barrier counts from the lowest minimum found before it, inside the film. A lowest value is among the few bonds that DFT repeated, and a typical one is a mean over about three near the potential's median. Energies over the free gas include the strain of making room in a cell of fixed volume, which a surface would spare, and which can outweigh the bonds' own energies in a dense film or for a large molecule. At a metal, Y usually ends among several cations, of which M is only one and needn't be the nearest, so a film's different bonds can give much the same products. In a silicate X may have no second Si, so that the reaction there cuts no bridge between two Si. These reactions missed our thin check against measurements: the lowest energies of reaction were about 1.1 eV (530%) too low, the measured ones lay between our lowest and typical ones, and one of three orders was wrong. In small molecules all four functionals put such tops about 0.2 eV (15%) under CCSD(T)'s, so their agreement doesn't bound the error. A typical value is also unsure by about 0.2 eV (11 to 27%), from the choice of bonds. In films with a metal, a harder search moved values by up to 0.4 eV (about half their size), and a large molecule's typical ones by far more."], "members": [{"member": "B–C", "note": "Of the 6 bonds studied, the molecule splits at another bond first at 2.", "r²SCAN+rVV10": -0.11, "r²SCAN": 0.13, "rev-vdW-DF2": -0.04, "PBE0-D3(BJ)": -0.09}, {"member": "B–N", "note": "M and X stay bonded.", "r²SCAN+rVV10": -0.3, "r²SCAN": -0.05, "rev-vdW-DF2": -0.25, "PBE0-D3(BJ)": -0.25}, {"member": "Si–C", "note": "Of the 6 bonds studied, the molecule splits at another bond first at 1. The path's stretches weren't all joined by saddles' own descents, so it may have a further hump.", "r²SCAN+rVV10": -0.36, "r²SCAN": -0.16, "rev-vdW-DF2": -0.12, "PBE0-D3(BJ)": -0.4}, {"member": "Si–N", "note": "Of the 6 bonds studied, the molecule splits at another bond first at 1.", "r²SCAN+rVV10": -0.65, "r²SCAN": -0.44, "rev-vdW-DF2": -0.53, "PBE0-D3(BJ)": -0.59}], "agreement": {"margin": 0.1, "all methods": {"on_each_member's_sign": {"agree": 2, "disagree": 1, "too_close_to_tell": 1}, "on_each_pair's_order": {"agree": 4, "disagree": 1, "too_close_to_tell": 1}}, "r²SCAN against r²SCAN+rVV10": {"on_each_member's_sign": {"agree": 2, "disagree": 1, "too_close_to_tell": 1}, "on_each_pair's_order": {"agree": 5, "disagree": 0, "too_close_to_tell": 1}, "mean_difference": 0.225, "mean_absolute_difference_as_percent_of_the_mean_size": 63.4, "mean_absolute_difference_in_changes_between_members_as_percent_of_their_mean_size": 10.7}, "rev-vdW-DF2 against r²SCAN+rVV10": {"on_each_member's_sign": {"agree": 3, "disagree": 0, "too_close_to_tell": 1}, "on_each_pair's_order": {"agree": 4, "disagree": 0, "too_close_to_tell": 2}, "mean_difference": 0.12, "mean_absolute_difference_as_percent_of_the_mean_size": 33.8, "mean_absolute_difference_in_changes_between_members_as_percent_of_their_mean_size": 36.9}, "PBE0-D3(BJ) against r²SCAN+rVV10": {"on_each_member's_sign": {"agree": 3, "disagree": 0, "too_close_to_tell": 1}, "on_each_pair's_order": {"agree": 5, "disagree": 0, "too_close_to_tell": 1}, "mean_difference": 0.0225, "mean_absolute_difference_as_percent_of_the_mean_size": 12.0, "mean_absolute_difference_in_changes_between_members_as_percent_of_their_mean_size": 19.6}}}, {"quantity": "the barrier at the bond with the lowest top, in eV", "methods_and_checks": ["Plane-wave PAW DFT in VASP 6.6.1, at Γ, in periodic amorphous cells with no surface, which a learned potential quenched or annealed and DFT relaxed. The learned potential PET-MAD searched the bonds, and r²SCAN+rVV10 repeated a few. The other methods are single points at its structures. A molecule H–Y splits across a bond M–X, to give M–Y and X–H. It reacts, with no second one to help it, and energies have no zero-point term. A top is a path's highest saddle, and its barrier counts from the lowest minimum found before it, inside the film. A lowest value is among the few bonds that DFT repeated, and a typical one is a mean over about three near the potential's median. Energies over the free gas include the strain of making room in a cell of fixed volume, which a surface would spare, and which can outweigh the bonds' own energies in a dense film or for a large molecule. At a metal, Y usually ends among several cations, of which M is only one and needn't be the nearest, so a film's different bonds can give much the same products. In a silicate X may have no second Si, so that the reaction there cuts no bridge between two Si. These reactions missed our thin check against measurements: the lowest energies of reaction were about 1.1 eV (530%) too low, the measured ones lay between our lowest and typical ones, and one of three orders was wrong. In small molecules all four functionals put such tops about 0.2 eV (15%) under CCSD(T)'s, so their agreement doesn't bound the error. A typical value is also unsure by about 0.2 eV (11 to 27%), from the choice of bonds. In films with a metal, a harder search moved values by up to 0.4 eV (about half their size), and a large molecule's typical ones by far more."], "members": [{"member": "B–C", "note": "Of the 6 bonds studied, the molecule splits at another bond first at 2.", "r²SCAN+rVV10": 0.99, "r²SCAN": 0.98, "rev-vdW-DF2": 1.01, "PBE0-D3(BJ)": 1.11}, {"member": "B–N", "note": "M and X stay bonded.", "r²SCAN+rVV10": 0.81, "r²SCAN": 0.81, "rev-vdW-DF2": 0.8, "PBE0-D3(BJ)": 0.95}, {"member": "Si–C", "note": "Of the 6 bonds studied, the molecule splits at another bond first at 1. The path's stretches weren't all joined by saddles' own descents, so it may have a further hump.", "r²SCAN+rVV10": 0.52, "r²SCAN": 0.5, "rev-vdW-DF2": 0.64, "PBE0-D3(BJ)": 0.42}, {"member": "Si–N", "note": "Of the 6 bonds studied, the molecule splits at another bond first at 1.", "r²SCAN+rVV10": 0.23, "r²SCAN": 0.22, "rev-vdW-DF2": 0.23, "PBE0-D3(BJ)": 0.23}], "agreement": {"margin": 0.1, "all methods": {"on_each_member's_sign": {"agree": 4, "disagree": 0}, "on_each_pair's_order": {"agree": 6, "disagree": 0}}, "r²SCAN against r²SCAN+rVV10": {"on_each_member's_sign": {"agree": 4, "disagree": 0}, "on_each_pair's_order": {"agree": 6, "disagree": 0}, "mean_difference": -0.01, "mean_absolute_difference_as_percent_of_the_mean_size": 1.6, "mean_absolute_difference_in_changes_between_members_as_percent_of_their_mean_size": 2.3}, "rev-vdW-DF2 against r²SCAN+rVV10": {"on_each_member's_sign": {"agree": 4, "disagree": 0}, "on_each_pair's_order": {"agree": 6, "disagree": 0}, "mean_difference": 0.0325, "mean_absolute_difference_as_percent_of_the_mean_size": 5.9, "mean_absolute_difference_in_changes_between_members_as_percent_of_their_mean_size": 16.0}, "PBE0-D3(BJ) against r²SCAN+rVV10": {"on_each_member's_sign": {"agree": 4, "disagree": 0}, "on_each_pair's_order": {"agree": 6, "disagree": 0}, "mean_difference": 0.04, "mean_absolute_difference_as_percent_of_the_mean_size": 14.1, "mean_absolute_difference_in_changes_between_members_as_percent_of_their_mean_size": 32.7}}}, {"quantity": "the lowest energy of reaction, in eV", "methods_and_checks": ["Plane-wave PAW DFT in VASP 6.6.1, at Γ, in periodic amorphous cells with no surface, which a learned potential quenched or annealed and DFT relaxed. The learned potential PET-MAD searched the bonds, and r²SCAN+rVV10 repeated a few. The other methods are single points at its structures. A molecule H–Y splits across a bond M–X, to give M–Y and X–H. It reacts, with no second one to help it, and energies have no zero-point term. A top is a path's highest saddle, and its barrier counts from the lowest minimum found before it, inside the film. A lowest value is among the few bonds that DFT repeated, and a typical one is a mean over about three near the potential's median. Energies over the free gas include the strain of making room in a cell of fixed volume, which a surface would spare, and which can outweigh the bonds' own energies in a dense film or for a large molecule. At a metal, Y usually ends among several cations, of which M is only one and needn't be the nearest, so a film's different bonds can give much the same products. In a silicate X may have no second Si, so that the reaction there cuts no bridge between two Si. These reactions missed our thin check against measurements: the lowest energies of reaction were about 1.1 eV (530%) too low, the measured ones lay between our lowest and typical ones, and one of three orders was wrong. In small molecules all four functionals put such tops about 0.2 eV (15%) under CCSD(T)'s, so their agreement doesn't bound the error. A typical value is also unsure by about 0.2 eV (11 to 27%), from the choice of bonds. In films with a metal, a harder search moved values by up to 0.4 eV (about half their size), and a large molecule's typical ones by far more."], "members": [{"member": "B–C", "r²SCAN+rVV10": -2.55, "r²SCAN": -2.33, "rev-vdW-DF2": -2.27, "PBE0-D3(BJ)": -2.49}, {"member": "B–N", "r²SCAN+rVV10": -2.35, "r²SCAN": -2.1, "rev-vdW-DF2": -2.18, "PBE0-D3(BJ)": -2.34}, {"member": "Si–C", "r²SCAN+rVV10": -1.57, "r²SCAN": -1.38, "rev-vdW-DF2": -1.38, "PBE0-D3(BJ)": -1.45}, {"member": "Si–N", "r²SCAN+rVV10": -3.25, "r²SCAN": -3.02, "rev-vdW-DF2": -3.08, "PBE0-D3(BJ)": -3.14}], "agreement": {"margin": 0.1, "all methods": {"on_each_member's_sign": {"agree": 4, "disagree": 0}, "on_each_pair's_order": {"agree": 5, "disagree": 0, "too_close_to_tell": 1}}, "r²SCAN against r²SCAN+rVV10": {"on_each_member's_sign": {"agree": 4, "disagree": 0}, "on_each_pair's_order": {"agree": 6, "disagree": 0}, "mean_difference": 0.222, "mean_absolute_difference_as_percent_of_the_mean_size": 9.2, "mean_absolute_difference_in_changes_between_members_as_percent_of_their_mean_size": 3.6}, "rev-vdW-DF2 against r²SCAN+rVV10": {"on_each_member's_sign": {"agree": 4, "disagree": 0}, "on_each_pair's_order": {"agree": 5, "disagree": 0, "too_close_to_tell": 1}, "mean_difference": 0.202, "mean_absolute_difference_as_percent_of_the_mean_size": 8.3, "mean_absolute_difference_in_changes_between_members_as_percent_of_their_mean_size": 6.7}, "PBE0-D3(BJ) against r²SCAN+rVV10": {"on_each_member's_sign": {"agree": 4, "disagree": 0}, "on_each_pair's_order": {"agree": 6, "disagree": 0}, "mean_difference": 0.075, "mean_absolute_difference_as_percent_of_the_mean_size": 3.1, "mean_absolute_difference_in_changes_between_members_as_percent_of_their_mean_size": 7.3}}}, {"quantity": "a typical top over the free gas, in eV", "methods_and_checks": ["Plane-wave PAW DFT in VASP 6.6.1, at Γ, in periodic amorphous cells with no surface, which a learned potential quenched or annealed and DFT relaxed. The learned potential PET-MAD searched the bonds, and r²SCAN+rVV10 repeated a few. The other methods are single points at its structures. A molecule H–Y splits across a bond M–X, to give M–Y and X–H. It reacts, with no second one to help it, and energies have no zero-point term. A top is a path's highest saddle, and its barrier counts from the lowest minimum found before it, inside the film. A lowest value is among the few bonds that DFT repeated, and a typical one is a mean over about three near the potential's median. Energies over the free gas include the strain of making room in a cell of fixed volume, which a surface would spare, and which can outweigh the bonds' own energies in a dense film or for a large molecule. At a metal, Y usually ends among several cations, of which M is only one and needn't be the nearest, so a film's different bonds can give much the same products. In a silicate X may have no second Si, so that the reaction there cuts no bridge between two Si. These reactions missed our thin check against measurements: the lowest energies of reaction were about 1.1 eV (530%) too low, the measured ones lay between our lowest and typical ones, and one of three orders was wrong. In small molecules all four functionals put such tops about 0.2 eV (15%) under CCSD(T)'s, so their agreement doesn't bound the error. A typical value is also unsure by about 0.2 eV (11 to 27%), from the choice of bonds. In films with a metal, a harder search moved values by up to 0.4 eV (about half their size), and a large molecule's typical ones by far more."], "members": [{"member": "B–C", "note": "It's over 3 bonds. The potential found a path of this reaction's own at only 9 of 24 random bonds. A doubt at one of them: The path's stretches weren't all joined by saddles' own descents, so it may have a further hump.", "r²SCAN+rVV10": 1.12, "r²SCAN": 1.34, "rev-vdW-DF2": 1.19, "PBE0-D3(BJ)": 1.17}, {"member": "B–N", "note": "It's over 3 bonds. The potential found a path of this reaction's own at only 12 of 24 random bonds. M and X stay bonded at 1 of them.", "r²SCAN+rVV10": 0.91, "r²SCAN": 1.14, "rev-vdW-DF2": 0.96, "PBE0-D3(BJ)": 0.95}, {"member": "Si–C", "note": "It's over 3 bonds. The potential found a path of this reaction's own at only 4 of 24 random bonds. M and X stay bonded at 2 of them.", "r²SCAN+rVV10": 2.82, "r²SCAN": 3.06, "rev-vdW-DF2": 2.81, "PBE0-D3(BJ)": 2.79}, {"member": "Si–N", "note": "It's over 3 bonds. The potential found a path of this reaction's own at only 8 of 24 random bonds. M and X stay bonded at 3 of them.", "r²SCAN+rVV10": 1.99, "r²SCAN": 2.24, "rev-vdW-DF2": 1.89, "PBE0-D3(BJ)": 1.99}], "agreement": {"margin": 0.1, "all methods": {"on_each_member's_sign": {"agree": 4, "disagree": 0}, "on_each_pair's_order": {"agree": 6, "disagree": 0}}, "r²SCAN against r²SCAN+rVV10": {"on_each_member's_sign": {"agree": 4, "disagree": 0}, "on_each_pair's_order": {"agree": 6, "disagree": 0}, "mean_difference": 0.235, "mean_absolute_difference_as_percent_of_the_mean_size": 13.7, "mean_absolute_difference_in_changes_between_members_as_percent_of_their_mean_size": 1.5}, "rev-vdW-DF2 against r²SCAN+rVV10": {"on_each_member's_sign": {"agree": 4, "disagree": 0}, "on_each_pair's_order": {"agree": 6, "disagree": 0}, "mean_difference": 0.0025, "mean_absolute_difference_as_percent_of_the_mean_size": 3.4, "mean_absolute_difference_in_changes_between_members_as_percent_of_their_mean_size": 8.6}, "PBE0-D3(BJ) against r²SCAN+rVV10": {"on_each_member's_sign": {"agree": 4, "disagree": 0}, "on_each_pair's_order": {"agree": 6, "disagree": 0}, "mean_difference": 0.015, "mean_absolute_difference_as_percent_of_the_mean_size": 1.8, "mean_absolute_difference_in_changes_between_members_as_percent_of_their_mean_size": 4.2}}}, {"quantity": "a typical barrier, in eV", "methods_and_checks": ["Plane-wave PAW DFT in VASP 6.6.1, at Γ, in periodic amorphous cells with no surface, which a learned potential quenched or annealed and DFT relaxed. The learned potential PET-MAD searched the bonds, and r²SCAN+rVV10 repeated a few. The other methods are single points at its structures. A molecule H–Y splits across a bond M–X, to give M–Y and X–H. It reacts, with no second one to help it, and energies have no zero-point term. A top is a path's highest saddle, and its barrier counts from the lowest minimum found before it, inside the film. A lowest value is among the few bonds that DFT repeated, and a typical one is a mean over about three near the potential's median. Energies over the free gas include the strain of making room in a cell of fixed volume, which a surface would spare, and which can outweigh the bonds' own energies in a dense film or for a large molecule. At a metal, Y usually ends among several cations, of which M is only one and needn't be the nearest, so a film's different bonds can give much the same products. In a silicate X may have no second Si, so that the reaction there cuts no bridge between two Si. These reactions missed our thin check against measurements: the lowest energies of reaction were about 1.1 eV (530%) too low, the measured ones lay between our lowest and typical ones, and one of three orders was wrong. In small molecules all four functionals put such tops about 0.2 eV (15%) under CCSD(T)'s, so their agreement doesn't bound the error. A typical value is also unsure by about 0.2 eV (11 to 27%), from the choice of bonds. In films with a metal, a harder search moved values by up to 0.4 eV (about half their size), and a large molecule's typical ones by far more."], "members": [{"member": "B–C", "note": "It's over 3 bonds. The potential found a path of this reaction's own at only 9 of 24 random bonds. A doubt at one of them: The path's stretches weren't all joined by saddles' own descents, so it may have a further hump.", "r²SCAN+rVV10": 1.81, "r²SCAN": 1.81, "rev-vdW-DF2": 1.79, "PBE0-D3(BJ)": 1.84}, {"member": "B–N", "note": "It's over 3 bonds. The potential found a path of this reaction's own at only 12 of 24 random bonds. M and X stay bonded at 1 of them.", "r²SCAN+rVV10": 1.64, "r²SCAN": 1.64, "rev-vdW-DF2": 1.61, "PBE0-D3(BJ)": 1.66}, {"member": "Si–C", "note": "It's over 3 bonds. The potential found a path of this reaction's own at only 4 of 24 random bonds. M and X stay bonded at 2 of them.", "r²SCAN+rVV10": 1.89, "r²SCAN": 1.91, "rev-vdW-DF2": 1.82, "PBE0-D3(BJ)": 1.87}, {"member": "Si–N", "note": "It's over 3 bonds. The potential found a path of this reaction's own at only 8 of 24 random bonds. M and X stay bonded at 3 of them.", "r²SCAN+rVV10": 1.57, "r²SCAN": 1.58, "rev-vdW-DF2": 1.46, "PBE0-D3(BJ)": 1.61}], "agreement": {"margin": 0.1, "all methods": {"on_each_member's_sign": {"agree": 4, "disagree": 0}, "on_each_pair's_order": {"agree": 4, "disagree": 0, "too_close_to_tell": 2}}, "r²SCAN against r²SCAN+rVV10": {"on_each_member's_sign": {"agree": 4, "disagree": 0}, "on_each_pair's_order": {"agree": 4, "disagree": 0, "too_close_to_tell": 2}, "mean_difference": 0.0075, "mean_absolute_difference_as_percent_of_the_mean_size": 0.4, "mean_absolute_difference_in_changes_between_members_as_percent_of_their_mean_size": 6.2}, "rev-vdW-DF2 against r²SCAN+rVV10": {"on_each_member's_sign": {"agree": 4, "disagree": 0}, "on_each_pair's_order": {"agree": 4, "disagree": 0, "too_close_to_tell": 2}, "mean_difference": -0.0575, "mean_absolute_difference_as_percent_of_the_mean_size": 3.3, "mean_absolute_difference_in_changes_between_members_as_percent_of_their_mean_size": 27.4}, "PBE0-D3(BJ) against r²SCAN+rVV10": {"on_each_member's_sign": {"agree": 4, "disagree": 0}, "on_each_pair's_order": {"agree": 4, "disagree": 0, "too_close_to_tell": 2}, "mean_difference": 0.0175, "mean_absolute_difference_as_percent_of_the_mean_size": 1.6, "mean_absolute_difference_in_changes_between_members_as_percent_of_their_mean_size": 16.8}}}, {"quantity": "a typical energy of reaction, in eV", "methods_and_checks": ["Plane-wave PAW DFT in VASP 6.6.1, at Γ, in periodic amorphous cells with no surface, which a learned potential quenched or annealed and DFT relaxed. The learned potential PET-MAD searched the bonds, and r²SCAN+rVV10 repeated a few. The other methods are single points at its structures. A molecule H–Y splits across a bond M–X, to give M–Y and X–H. It reacts, with no second one to help it, and energies have no zero-point term. A top is a path's highest saddle, and its barrier counts from the lowest minimum found before it, inside the film. A lowest value is among the few bonds that DFT repeated, and a typical one is a mean over about three near the potential's median. Energies over the free gas include the strain of making room in a cell of fixed volume, which a surface would spare, and which can outweigh the bonds' own energies in a dense film or for a large molecule. At a metal, Y usually ends among several cations, of which M is only one and needn't be the nearest, so a film's different bonds can give much the same products. In a silicate X may have no second Si, so that the reaction there cuts no bridge between two Si. These reactions missed our thin check against measurements: the lowest energies of reaction were about 1.1 eV (530%) too low, the measured ones lay between our lowest and typical ones, and one of three orders was wrong. In small molecules all four functionals put such tops about 0.2 eV (15%) under CCSD(T)'s, so their agreement doesn't bound the error. A typical value is also unsure by about 0.2 eV (11 to 27%), from the choice of bonds. In films with a metal, a harder search moved values by up to 0.4 eV (about half their size), and a large molecule's typical ones by far more."], "members": [{"member": "B–C", "note": "It's over 3 bonds. The potential found a path of this reaction's own at only 9 of 24 random bonds.", "r²SCAN+rVV10": -0.29, "r²SCAN": -0.09, "rev-vdW-DF2": -0.11, "PBE0-D3(BJ)": -0.26}, {"member": "B–N", "note": "It's over 3 bonds. The potential found a path of this reaction's own at only 12 of 24 random bonds. M and X stay bonded at 1 of them.", "r²SCAN+rVV10": -0.39, "r²SCAN": -0.17, "rev-vdW-DF2": -0.21, "PBE0-D3(BJ)": -0.35}, {"member": "Si–C", "note": "It's over 3 bonds. The potential found a path of this reaction's own at only 4 of 24 random bonds. M and X stay bonded at 2 of them.", "r²SCAN+rVV10": 1.66, "r²SCAN": 1.89, "rev-vdW-DF2": 1.7, "PBE0-D3(BJ)": 1.66}, {"member": "Si–N", "note": "It's over 3 bonds. The potential found a path of this reaction's own at only 8 of 24 random bonds. M and X stay bonded at 3 of them.", "r²SCAN+rVV10": 0.79, "r²SCAN": 1.03, "rev-vdW-DF2": 0.79, "PBE0-D3(BJ)": 0.73}], "agreement": {"margin": 0.1, "all methods": {"on_each_member's_sign": {"agree": 3, "disagree": 0, "too_close_to_tell": 1}, "on_each_pair's_order": {"agree": 5, "disagree": 0, "too_close_to_tell": 1}}, "r²SCAN against r²SCAN+rVV10": {"on_each_member's_sign": {"agree": 3, "disagree": 0, "too_close_to_tell": 1}, "on_each_pair's_order": {"agree": 5, "disagree": 0, "too_close_to_tell": 1}, "mean_difference": 0.222, "mean_absolute_difference_as_percent_of_the_mean_size": 28.4, "mean_absolute_difference_in_changes_between_members_as_percent_of_their_mean_size": 1.8}, "rev-vdW-DF2 against r²SCAN+rVV10": {"on_each_member's_sign": {"agree": 4, "disagree": 0}, "on_each_pair's_order": {"agree": 5, "disagree": 0, "too_close_to_tell": 1}, "mean_difference": 0.1, "mean_absolute_difference_as_percent_of_the_mean_size": 12.8, "mean_absolute_difference_in_changes_between_members_as_percent_of_their_mean_size": 9.4}, "PBE0-D3(BJ) against r²SCAN+rVV10": {"on_each_member's_sign": {"agree": 4, "disagree": 0}, "on_each_pair's_order": {"agree": 5, "disagree": 0, "too_close_to_tell": 1}, "mean_difference": 0.0025, "mean_absolute_difference_as_percent_of_the_mean_size": 4.2, "mean_absolute_difference_in_changes_between_members_as_percent_of_their_mean_size": 4.6}}}]}